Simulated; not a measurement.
{"formula": "Sr3TiVO7", "space_group": "I4mm", "property": "Bader charges", "method": {"name": "r²SCAN+U (U = 1.4 eV on Ti and 1 eV on V), with Bader's analysis of the density", "program": "our DFT code", "known_error": "In our tests on over 100 crystals, our DFT code's and VASP's mean charges of an element differed by 0.01 e in the median, and by about 0.3 e at most, in perchlorates, where our DFT code's match a calculation with all the electrons."}, "notes": ["Sites are numbered by element in the order of the structure's list, and are given only where an element's atoms differ by 0.05 e or more.", "A Bader charge is not an oxidation state: in a salt it's usually smaller, and in an alloy it also counts how the atoms share the space.", "Our own script averages the atoms' charges, and gives any maximum of the density on a bond between two like atoms of a non-metal or metalloid to those atoms.", "The remaining notes are on the crystal's structure and ground state.", "r²SCAN+U can choose the wrong magnetic order, or give one to a crystal that really has none.", "A U can give moments to a compound with one d electron that really has none, as it does the metal SrVO₃, and VO₂, whose ions really pair."], "caution": "The crystal's structure or ground state is in some doubt; see the notes after the results.", "values": {"mean_charges_e": {"Sr": 1.6, "Ti": 2.37, "V": 2.2, "O": -1.34}, "charges_of_unlike_sites_e": {"O1": -1.34, "O2": -1.3, "O3": -1.4, "O4": -1.33, "O5": -1.34}, "mean_basin_volumes_Å3": {"Sr": 16.0, "Ti": 6.6, "V": 6.6, "O": 13.1}}, "structure": {"cell": {"a": 3.911, "c": 20.034}, "sites": [["Sr", "2a", 0, 0, 0], ["Sr", "2a", 0, 0, 0.1766], ["Sr", "2a", 0, 0, 0.365], ["Ti", "2a", 0, 0, 0.7778], ["V", "2a", 0, 0, 0.5828], ["O", "2a", 0, 0, 0.4893], ["O", "2a", 0, 0, 0.6779], ["O", "2a", 0, 0, 0.8747], ["O", "4b", 0, 0.5, 0.0844], ["O", "4b", 0, 0.5, 0.276]], "relaxed_in": "r²SCAN+U (U = 1.4 eV on Ti and 1 eV on V)", "starting_structure": "a calculated one, made by putting other elements into a structure from the Materials Project or the Crystallography Open Database and relaxing it with the learned potential PET-OMat"}, "ground_state": {"method": "r²SCAN+U", "program": "our DFT code", "energy_above_hull_meV_per_atom": 4, "magnetic_order": "antiferromagnetic", "kind_of_order_is_decided_in_this_method": false}, "notes_on_the_results": {"notes": ["The remaining notes are on the crystal's structure and ground state.", "The magnetic order is undecided, since a last start reached a state below the one that is given, and no other orders were tried there.", "Relaxed from bonds that are long and short in turn from ion to ion, which the starting structure's symmetry forbids, the crystal reaches a state with parallel spins that lies 23 meV per V below the state that is given, with a gap of about 0.6 eV. That shifts atoms by up to 0.06 Å, and the gain includes any tilts or other moves that come with it. So it would distort, and the values are the undistorted crystal's."]}, "run_times": {"this_property": ["Our DFT code, r²SCAN+U single point with Bader charges (24 atoms, 128 k-points, spin-polarised): 60 s on 16 vCPUs (AMD EPYC)."]}}